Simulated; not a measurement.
{"film": "amorphous InGaZnO₄ (cooled at 270 K/ps)", "defect": "one F in place of an O", "series": "F atoms in place of O in amorphous InGaZnO₄ (cooled at 270 K/ps), from site to site", "method": "Plane-wave PAW DFT in our DFT code, at the one k-point (¼, ¼, ¼) and at the film's own fixed lattice. r²SCAN found the structures, with the middle of a smooth cutoff at 330 eV in the searches and then at 540 eV. HSE06, DD-PBE0 and HISS are single points at those structures, at 510 eV. DD-PBE0 has 1/ε∞ = 0.279 of exact exchange, by the film's calculated ε∞, and HISS is a double range-separated hybrid. An even number of electrons was relaxed without spin, and then tested for a lower magnetic state in r²SCAN, but not in the hybrids. \"HSE06, relaxed\" is no single point, but has each structure converged again in HSE06. At each charge DFT relaxed starting structures about the site. Where a first round of those gave a form of the wanted sort, with an even number of electrons, a learned potential proposed more. The lowest form of that sort was taken, which needn't be the lowest in the cell. Where hops were searched, it then settled, step by step, into any lower minimum that it reaches with its charge kept, either over less than 0.2 eV or, if that minimum is no hop away, by a way no higher than its lowest hop. The film wasn't annealed about it. At +1 it's the ion F⁻ at the chosen O's site, or within 2.5 Å of it. At −1, r²SCAN searched for a form that traps two further electrons on metals, of which one lies within 4.2 Å of that site or of the ion. Where there is none, or the level (+1/−1) lies over the conduction edge, it's a shallow donor as far as this search shows, and any such trap is at most metastable. Its starts had the ion at or beside its site, so that form and level are for an ion that has had no time to diffuse away. Parting into a neutral vacancy and a distant ion is often lower, and is estimated apart, where both were calculated. That adds the vacancy's formation energy to that of the added ion that is its cell's lowest in r²SCAN, with no interaction or barrier. Charge 0 wasn't searched, since all three traps of one electron that we tested gave it to the band in a larger cell. A formation energy has the Fermi level at the same method's conduction edge, counts F from ½F₂ and O from ½O₂ at rest, and has Kumagai and Oba's correction for a charge's images. A level (q/q′) is the Fermi level at which those charges' lowest forms tie. Unless they say otherwise, levels are counted from the same method's conduction edge in the perfect cell, with its atoms at rest, so a positive one is in the band. The valence edge is that cell's highest filled level, and a level under it means that the holes would rather be in the band. Two charges' forms may lie at different places, and what is calculated from both then includes the energy of that move. The edges are from a 2×2×2 mesh through Γ. Electrons that spread over more than a quarter of the atoms are the band's, and give no value. Atoms' charges and spins, lengths and harmonic wavenumbers are r²SCAN's, the last with all but the defect's own atoms held. A free energy adds the ideal gases, those atoms' modes and an O₂'s spin states, less the chosen O's three modes for each O of the film that those atoms include or replace, and no other change in the film's vibrations or edges. To see whether the glass itself had relaxed, each of r²SCAN's forms was undone and relaxed, which can miss a gain. A form one hop away wasn't, and may include one. It's the end of a hop that was recorded, and others may end lower. In, Ga and Zn count as bonded to O, F or N within 2.65, 2.35 and 2.5 Å, and to Cl within 0.35 more. Two anions are bonded within 2.1 Å, or 2.3 with Cl. A metal's count of O leaves out an added O₂. Its bond to O is broken or made if it passes that length by 0.15 Å on both sides. Coordinates are in Å from the middle of the defect's anions, or from the O that has most of a lone hole, as are a form's distances to the chosen site and to other forms. The film's change leaves out any atom that is added or taken out, with its bonds.", "film's_making": "The film is modelled by 8 cubic, periodic and stoichiometric cells of 168 atoms, with no surface and no hydrogen of their own. A learned potential cooled each from a melt, at 270 K/ps from 1,900 to 700 K, at no pressure. r²SCAN relaxed the cells to zero pressure, though a cube keeps a shear stress of about 1 GPa, and aged them: it put a vacancy (neutral, and +2) or a proton at each O, or a hydride beside each metal atom, relaxed, undid that and relaxed again, and kept any form that was over 0.04 eV lower with no O–O or metal–metal bond. A wider search can still find lower ones. A sputtered or ALD film isn't made so, and its structure may differ.", "known_errors": "At 30 sites of ten such defects in three compositions, r²SCAN's search was repeated with up to twice the starts and other random shakes. Of their 55 forms, 51 kept their energy within 0.05 eV. The other four differed by 0.3 to 0.5 eV (20 to 35% of r²SCAN's mean gap), two each way, so a search can miss a lower form. The two that fell were among the five traps beside F or Cl, so the level (+1/−1) may well be too high, there by 0.15 eV. In cells four times as large, relaxed again in r²SCAN at the lower cutoff and with no new search, 55 formation energies moved by 0.13 eV, and 39 levels by 0.12 (root mean squares; both about 9% of that gap). Those of charged added O, of two holes and of two trapped electrons moved by up to 0.5. At the same structures, 16 r²SCAN levels differed in VASP by 0.04 eV, and 47 formation energies by 0.08 (root mean squares; 3 and 6% of that gap). From each method's conduction edge, 27 two-electron levels of added O, and of N, F or Cl in an O's place, lay on average 0.60 eV higher in r²SCAN than in the RPA with G₀W₀'s edge, and 0.42 higher in HSE06 (20 and 14% of G₀W₀'s gap). DD-PBE0's and HISS's differed from the RPA's by 2 and 4% of it (root mean squares).", "lab_check": "No energy or level of this defect in an amorphous film was compared with a measurement, so those and their trends with composition are unchecked. In crystals, the enthalpies of making ZnF₂ and GaF₃ from their metals' oxides and F₂, with O₂ given off, were compared with measured ones, at 298 K and with r²SCAN's harmonic modes. HSE06's were 2.5% off (0.05 eV for each F; a root mean square), within our bar of 0.2 eV, r²SCAN's and DD-PBE0's 3%, and HISS's 6%. In crystalline In₂O₃ and ZnO, r²SCAN's search found no form that traps further electrons. That agrees with measured films of In₂O₃ and (Mg,Zn)O, in which F is a shallow donor, though most of their F gives no carrier. HSE06's gap of amorphous InGaZnO₄ is 21% under measured ones, and DD-PBE0's and HISS's are 8 to 9% over.", "cell": {"atoms": "In24 Ga24 Zn24 O96", "side_Å": 12.91, "film's_density_g/cm³": 5.75}, "site": "cell 5, site 122 (InGa2), an O that was chosen at random, apart from its cell's others, though its defect then led to a lower form of the cell", "that_O_in_the_perfect_film": {"its_metals_(and_how_many_O_each_has)": "Ga at 1.88 Å (5 O), Ga at 2.02 Å (5 O), In at 2.08 Å (5 O)", "Bader_charge_e": -1.27, "electron's_potential_energy_over_the_mean_at_O_eV": 0.19, "atoms_within_3.5_Å_of_it_xyz": "O 0.00 0.00 0.00; Ga 1.04 0.50 1.49; Ga 0.87 1.07 -1.47; In 0.49 -2.01 0.27; O 2.27 1.06 -0.22; O -0.82 1.77 -1.82; O 1.74 -1.27 1.87; O 0.82 -0.25 -2.84; O -1.55 -2.34 0.99; O -0.23 0.44 2.99; O 2.30 -2.05 -1.07; In -3.12 -1.05 0.44; O 1.69 2.02 2.21; In -2.18 2.65 -0.47; O -3.35 0.87 -0.39"}, "cell's_gap_eV": {"r²SCAN": 1.32, "HSE06": 2.47, "DD-PBE0": 3.45, "HISS": 3.36, "HSE06, relaxed": 2.55}, "calculated_static_permittivity_in_the_correction": 12.3, "charges": [{"charge": "+1", "starting_structures": "23", "it_is": "a fluoride ion", "its_anions": [{"atom": "F", "its_metals_(and_how_many_O_each_has)": "Ga at 1.92 Å (4 O), In at 2.24 Å (4 O)", "Bader_charge_e": -0.79}], "from_the_chosen_site_Å": 0.28, "film's_change": {"furthest_move": "O by 1.04 Å", "move_over_0.5_Å": "2 O", "bonds_broken": "2 Zn–O", "bonds_made": "1 Ga–O and 1 Zn–O"}, "atoms_within_3.5_Å_xyz": "F 0.00 0.00 0.00; Ga 1.27 0.51 1.34; In 0.75 -2.10 -0.02; O 2.30 0.97 -0.45; Ga 1.19 1.28 -1.89; O -1.33 -2.38 0.03; O 1.87 -1.27 1.57; O -0.55 1.85 -1.98; O 0.02 0.48 2.80; O 0.94 -0.24 -2.99; In -2.95 -1.08 0.27; O -3.07 0.88 -0.45; In -1.90 2.65 -0.58; O -0.89 3.02 1.32; O 1.93 2.07 1.93; O 2.49 -2.06 -1.29", "its_own_atoms'_wavenumbers_cm⁻¹": [411, 290, 216], "formation_energy_eV": {"r²SCAN": -1.23, "HSE06": -1.0, "DD-PBE0": -0.61, "HISS": -0.72, "HSE06, relaxed": -0.97}, "of_which_the_images'_correction_in_r²SCAN_eV": 0.13, "to_add_for_a_free_energy_eV": {"against": "1 bar of F₂ and 0.2 bar of O₂", "100 °C": -0.06}}, {"charge": "−1", "starting_structures": "42, of which 25 shared their charge with a band, or had no bond to hold it", "it_is": "a fluoride ion, with two electrons trapped near it", "its_anions": [{"atom": "F", "its_metals_(and_how_many_O_each_has)": "Ga at 1.84 Å (3 O)", "Bader_charge_e": -0.81}], "trapped_electrons": {"of_the_highest_filled_level": "In with 4 O has 19% (and gains 0.57 e), Ga with 3 O has 18% (and gains 0.55 e)", "closest_of_those_metals": "In–Ga at 2.60 Å, against 3.56 in the perfect film"}, "from_the_chosen_site_Å": 1.18, "film's_change": {"furthest_move": "Ga by 1.00 Å", "move_over_0.5_Å": "3 Ga and 3 O", "bonds_broken": "1 In–O and 5 Ga–O", "bonds_made": "1 Ga–O and 1 Zn–O"}, "atoms_within_3.5_Å_xyz": "F 0.00 0.00 0.00; Ga 1.29 -0.12 1.31; Ga 1.34 -0.16 -1.98; O -0.05 1.01 -2.43; O -0.54 2.55 0.74; In 1.07 -2.40 -0.68; O 0.20 0.15 2.73; Zn -1.23 1.36 2.13; O -2.44 -0.19 1.51; In -2.45 -1.50 -0.35; O 2.32 1.34 1.21; O 2.06 -1.77 1.12; O -0.92 -2.82 0.23; In -1.61 2.15 -1.34; O -2.76 0.36 -1.18; O 2.88 0.80 -1.62", "its_own_atoms'_wavenumbers_cm⁻¹": [474, 250, 174], "trapped_electrons'_Kohn–Sham_level_from_the_conduction_edge_eV": {"r²SCAN": -0.74, "HSE06": -1.43, "DD-PBE0": -2.32, "HISS": -2.03, "HSE06, relaxed": -1.48}, "formation_energy_eV": {"r²SCAN": 0.46, "HSE06": 0.18, "DD-PBE0": -0.26, "HISS": -0.27, "HSE06, relaxed": 0.13}, "of_which_the_images'_correction_in_r²SCAN_eV": 0.08, "to_add_for_a_free_energy_eV": {"against": "1 bar of F₂ and 0.2 bar of O₂"}}], "between_the_charges'_forms_in_r²SCAN_Å": {"+1 and −1": 0.9}, "levels_from_the_conduction_edge_eV": {"(+1/−1)": {"r²SCAN": 0.84, "HSE06": 0.59, "DD-PBE0": 0.17, "HISS": 0.23, "HSE06, relaxed": 0.55}}, "stablest_of_these_charges_at_the_conduction_edge,_before_any_hop": {"r²SCAN": "+1", "HSE06": "+1", "DD-PBE0": "+1", "HISS": "+1", "HSE06, relaxed": "+1"}, "those_methods_agree_on_it": true, "notes": ["Adding this defect and undoing it lowered the cell by 1.04 eV in r²SCAN, so the search began again from the lower cell, in which the chosen O may have moved, and all values are counted from that.", "At charge +1, this is the form into which it settled while its hops were searched, 0.08 eV under the first search's lowest in r²SCAN. ", "At charge −1, the film doesn't go back once the defect is undone, but in r²SCAN stays 0.05 eV over where it began.", "In r²SCAN, HSE06, DD-PBE0, HISS and relaxed HSE06 it's a shallow donor here, unless the ion can leave its site behind, and this form at −1 is at most metastable."], "note_on_the_runs": "A run of rough relaxations has up to four, with the time of all and the steps of the longest.", "run_times": ["rough r²SCAN relaxations of a search, in our DFT code, 112 runs (168 atoms): 72 to 3,704 s each on 4 vCPUs (AMD EPYC, Intel Xeon).", "relaxations with a learned potential, and not DFT, 3 runs (168 atoms): 3 to 8 s each on one shared H100.", "r²SCAN relaxation and single point, in our DFT code, 12 runs (168 atoms): 160 to 562 s each on 8 vCPUs (AMD EPYC, Intel Xeon).", "single points in HSE06, DD-PBE0, HISS, with the search for lower states, in our DFT code (168 atoms): 1,076 s on 16 vCPUs (Intel Xeon).", "HSE06 relaxation and single point, in our DFT code, 5 runs (168 atoms): 23 to 39 s each on one H100.", "r²SCAN force constants by finite differences, in our DFT code, 6 runs (168 atoms): 165 to 873 s each on 8 vCPUs (AMD EPYC, Intel Xeon).", "single points in HSE06, DD-PBE0, HISS, with the search for lower states, in our DFT code, 4 runs (168 atoms): 41 to 46 s each on one H100.", "the molecule F₂ in each method, with its modes, in our DFT code (2 atoms): 166 s on 8 vCPUs (AMD EPYC).", "the molecule O₂ in each method, in our DFT code (2 atoms): 69 s on one H200.", "rough r²SCAN relaxations of a search, in our DFT code (168 atoms): 64 s on 8 vCPUs (AMD EPYC).", "single points in r²SCAN, HSE06, DD-PBE0, HISS, with the search for lower states, in our DFT code (168 atoms): 126 s on one H100.", "single points in HSE06, with the search for lower states, in our DFT code (168 atoms): 38 s on one H100."]}